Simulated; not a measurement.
{"formula": "Bi4TeS5", "space_group": "C2/m", "property": "relaxed structure and formation energy", "method": {"name": "r²SCAN+rVV10", "program": "dft", "known_error": "On compounds with a large volume per atom in our tests, it missed measured formation enthalpies by 0.06 eV per atom and volumes by 1.7% on average. Its competing phases and elements may have used any of our builds. Put on one zero, their energies agreed within 0.13 meV per atom in nine of ten, but about one magnetic run in fifty ended in another state."}, "notes": ["The values with spin–orbit coupling rest on a further run, with no atom moved. All the others leave it out. In our tests on four compounds of Pb, formation energies lay 0.12 eV per atom below measured enthalpies on average without the coupling, and 0.03 below with it.", "The hull is built from a list of measured and predicted phases of these elements, in the same method. Most of those were relaxed by a learned potential and then loosely by DFT, which in a few left the potential's cell as it was.", "Without spin–orbit coupling, which lowers free atoms of Tl, Pb, Bi and Po, the cohesive energy is too high.", "A label such as Bi1 counts that element's sites, in the structure's order.", "The formation energy is relative to rhombohedral Bi, trigonal Te and orthorhombic S₈.", "Our list of phases has no other structure of this formula, so none was compared.", "Its two gaps alone don't show whether spin–orbit coupling has inverted the bands.", "Without spin–orbit coupling, the gap in r²SCAN+rVV10 of a compound of Pb, Bi or Po can be far wider than the real one, as it is in PbTe and Bi₂Te₃.", "With spin–orbit coupling a gap in r²SCAN+rVV10 is usually too narrow, unless the bands are inverted, so it needn't be nearer the real one than the gap without."], "values": {"formation_energy_eV_per_atom": -0.291, "energy_above_hull_meV_per_atom": 134, "cohesive_energy_eV_per_atom": 3.1, "band_gap_eV": 0.83, "gap_is_direct": false, "least_direct_gap_eV": 0.86, "density_g_per_cm3": 6.31, "volume_Å3_per_atom": 29.59, "magnetic_order": "none", "formation_energy_with_spin_orbit_eV_per_atom": -0.173, "band_gap_with_spin_orbit_eV": 0.18, "least_direct_gap_with_spin_orbit_eV": 0.21, "dimensions_of_bonding": 3, "is_polar": false, "nearest_neighbours_Å": {"Bi–S": 2.56, "Bi–Te": 3.13}, "neighbours": {"Bi1": "5 S (1 at 2.70, 2 at 2.82 and 2 at 2.89 Å) and 1 Te at 3.19 Å [BiS₅Te octahedron, angles 81 to 106°]", "Bi2": "4 S (1 at 2.56, 2 at 2.80 and 1 at 3.17 Å) and 2 Te at 3.13 Å", "Te": "6 Bi (4 at 3.13 and 2 at 3.19 Å)", "S1": "4 Bi at 2.80 Å", "S2": "4 Bi (1 at 2.70, 2 at 2.82 and 1 at 3.17 Å)", "S3": "3 Bi (1 at 2.56 and 2 at 2.89 Å)"}, "shortest_distances_of_other_pairs_Å": {"Bi–Bi": 3.8}, "lowest_mixture_of_other_formulas": [{"formula": "Bi2S3", "space_group": "Pnma", "share_of_atoms": 0.75, "formation_energy_eV_per_atom": -0.454, "structure_is_from": "the Materials Project"}, {"formula": "Bi2Te2S", "space_group": "R-3m", "share_of_atoms": 0.25, "formation_energy_eV_per_atom": -0.339, "structure_is_from": "the Materials Project"}], "energy_above_that_mixture_meV_per_atom": 134}, "structure": {"cell": {"a": 17.809, "b": 4.118, "c": 8.388, "beta": 105.87}, "sites": [["Bi", "4i", 0.186, 0, 0.1182], ["Bi", "4i", 0.4797, 0, 0.7108], ["Te", "2a", 0, 0, 0], ["S", "2c", 0, 0, 0.5], ["S", "4i", 0.338, 0, 0.1209], ["S", "4i", 0.3309, 0, 0.6523]], "relaxed_in": "r²SCAN+rVV10", "before_relaxation": {"source": "a calculated one from the Alexandria database", "space_group": "C2/m", "cell": {"a": 18.135, "b": 4.144, "c": 8.705, "beta": 100.48}, "sites": [["Bi", "4i", 0.1797, 0, 0.1013], ["Bi", "4i", 0.4873, 0, 0.7169], ["Te", "2a", 0, 0, 0], ["S", "2c", 0, 0, 0.5], ["S", "4i", 0.3316, 0, 0.1229], ["S", "4i", 0.3443, 0, 0.6791]]}}, "notes_on_the_results": {"notes": ["DFT reaches this structure both by itself and after a learned potential has taken the relaxation's first steps. No distortion of lower symmetry was looked for, except any that an order of spins or orbitals brings, so the crystal may be unstable against one.", "Through its 1 Te and 5 S, Bi1 shares edges with 8 Bi, and corners with 2 Bi (Bi–S/Te–Bi 155 to 180°). Through its 2 Te and 4 S, Bi2 shares edges with 8 Bi, and corners with 5 Bi (Bi–S/Te–Bi 155 to 180°).", "No moments survive from a start with parallel spins.", "The band gap is indirect, from the zone-boundary point k = (1, 0, 0) to Γ. The least direct gap lies at Γ. Here k is in the reciprocal axes of the conventional cell."]}, "run_times": {"relaxation_and_ground_state": ["The learned potential PET-MAD, first guess at the structure, which DFT may not use (10 atoms): 17 s on 4 vCPUs (Intel Xeon).", "r²SCAN+rVV10 single point, 4 runs (10 atoms): from 9 s to 25 s (both of those: 36 k-points, spin-polarised) on 4 vCPUs, summing to 66 s.", "r²SCAN+rVV10 relaxation (10 atoms, 80 k-points, 9 steps): 13 s on 16 vCPUs (Intel Xeon).", "r²SCAN+rVV10 relaxation, 2 runs (10 atoms, 36 k-points): 6 s (2 steps) and 10 s (7 steps) on 4 vCPUs (AMD EPYC 9R45).", "r²SCAN+rVV10 single point with band energies (10 atoms, 96 k-points, bands at 157 k-points): 9 s on 16 vCPUs (AMD EPYC).", "r²SCAN+rVV10 single point with band energies (10 atoms, 96 k-points, bands at 66 k-points): 16 s on 4 vCPUs (Intel Xeon 6975P-C).", "r²SCAN+rVV10+SOC single point with band energies (10 atoms, 36 k-points, bands at 10 k-points): 27 s on 4 vCPUs (Intel Xeon 6975P-C).", "r²SCAN+rVV10+SOC single point with band energies (10 atoms, 36 k-points, with a search for the band edges over many further k-points): 11 s on 16 vCPUs (Intel Xeon).", "Together these used 18 vCPU-minutes."]}}